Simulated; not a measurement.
{"formula": "Cu2Ga2TeS3", "space_group": "C2", "property": "point defect", "of": {"defect": "Te on S's site", "site": ["S", "4c", 0.25, 0.2769, 0.746]}, "method": {"name": "HSE06 supercell at one k-point, with the atoms held where r²SCAN left them after a search in PBEsol, and corrected for its size", "program": "VASP 6.6.1, with our DFT code for the band gap and the permittivities, and pydefect 0.10.1 for the correction"}, "notes": ["An electron that might trap itself beside it wasn't sought. Only the nearest neighbours are listed, so longer bonds may be left out.", "The remaining notes are on the crystal's structure and ground state.", "r²SCAN puts Cu's and Ag's filled d levels too high, so such a compound's gap is typically 0.6 to 1.1 eV too narrow, and can close."], "structure": {"cell": {"a": 12.141, "b": 5.484, "c": 5.513, "beta": 116.31}, "sites": [["Cu", "4c", 0.1382, 0, 0.8629], ["Ga", "4c", 0.1301, 0.5417, 0.3961], ["Te", "2a", 0, 0.2593, 0], ["S", "2b", 0, 0.78, 0.5], ["S", "4c", 0.25, 0.2769, 0.746]], "relaxed_in": "r²SCAN", "starting_structure": "a calculated one from the Open Quantum Materials Database"}, "values": {"host_band_gap_eV": 1.77, "stable_charges": [0], "transition_levels": []}, "ground_state": {"method": "r²SCAN", "program": "our DFT code", "energy_above_hull_meV_per_atom": 42, "magnetic_order": "none"}, "notes_on_the_results": {"notes": ["Charges from +2 to −2 were calculated, in a supercell of 48 atoms whose images lie 10.3 Å apart. There, at one mean-value k-point, away from Γ, VASP relaxed 18 defect structures with PBEsol, and then, with r²SCAN, the best at each charge that the defect held. A relaxation stops, often at its first step in the second functional, once it is predicted to gain under 4 meV more in the first or 8 meV in the second, and that gain is counted. One that runs out of steps may have up to 50 meV left. The size correction (after Kumagai and Oba) uses a static permittivity of 10.7 to 11.6 by axis. Of two sites it is on the one that is lowest at a charge of 0, by 0.20 eV in PBEsol. Its other charges were started only there, and on another site its levels may differ.", "VASP then ran HSE06 on one of the defect's structures and on the perfect cell, with the atoms held. Those are the states that were stable in r²SCAN or might become so, and the hybrid hasn't tested any other charge. The valence-band top is the perfect cell's highest level, moved by r²SCAN's step from its k-point to the true top, and the gap of 1.8 eV is HSE06's by our DFT code. These values leave out spin–orbit coupling, which narrows the ground state's gap by 0.02 eV.", "The defect is neutral at every Fermi level, with no level found in the gap. No positive state was found to be stable in the gap. No negative state was found to be stable in the gap.", "Counting from the valence-band top, the study from r²SCAN's energies, in the same gap, has no level in the gap.", "At a charge of 0, it has 2 Cu at 2.56 Å and 2 Ga at 2.57 Å, where S had 2 Cu at 2.32 Å and 2 Ga at 2.33 Å."], "on_the_method": {"known_error": "This sort of defect wasn't checked systematically, but donors' levels deeper than 0.1 eV were 0.3 eV from measured ones on average, and anion vacancies' 0.5 eV."}}, "run_times": {"this_property": ["Our DFT code, r²SCAN single point (8 atoms, 60 k-points): 8 s on 4 vCPUs (AMD EPYC).", "Our DFT code, HSE06 single point with band energies (8 atoms, 5×5×5 k-mesh, bands at 3 k-points): 2.5 min on 16 vCPUs (AMD EPYC).", "Our DFT code, r²SCAN single point with band energies (8 atoms, 128 k-points, bands at 4 k-points): 13 s on 4 vCPUs (AMD EPYC).", "Our DFT code, r²SCAN DFPT Γ-point phonons, permittivity and Born charges with their ground state (8 atoms, 128 k-points, 432-point k-mesh for the density and further k-points of its own for the field's response): 2.4 min on 16 vCPUs (AMD EPYC).", "pydefect, finite-size charge corrections, 15 runs: 2 s each on 4 vCPUs (AMD EPYC), summing to 30 s.", "Its runs, timed or not, include those on the perfect crystal, and the semilocal search for the defect's structures."]}}